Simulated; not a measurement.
{"fragment": "Rh(CO)2", "formula": "RhC2O2", "face": "MnP-type RhSi(011)", "about": "Part of a network of reactions for the thermal atomic layer deposition of RhSi on itself. The slab was cut from the crystal at rev-vdW-DF2's lattice (a = 5.570, b = 3.107, c = 6.393 Å), and is 7.0 Å thick, with its lowest 50% of atoms held and Si outermost. In rev-vdW-DF2 it had the lowest surface energy of 38 endings of 9 low-index faces that aren't polar, each in its smallest cell, at chemical potentials midway between those of the film's equilibria with its two neighbouring solids. In rev-vdW-DF2's tests of this slab with Cl, CO and an adatom, a finer k-mesh than the energies' moved an energy of adsorption by up to 0.02 eV (1.2%), and more held layers by 0.05 eV (3.8%), where the percentages are of those energies' mean size. The film is taken to be this form of the crystal, though it may grow in another, or be amorphous.", "method": "Plane-wave PAW DFT. rev-vdW-DF2 made the structures and vibrations, from starts that learned potentials proposed, and r²SCAN+rVV10, optB88-vdW and RPBE are single points on those structures. optB88-vdW is close kin to rev-vdW-DF2, so their agreement shows little, and RPBE has no dispersion, so it binds large fragments too weakly. A star marks what is adsorbed. Each fragment is alone in its cell on a clean face, where a film that grows is crowded and rough. Energies are electronic, with no zero-point energy unless they say so. The slab is Rh48Si48, with its lowest 48 atoms held, in a cell of 1.58 nm² by 25 Å, with a dipole correction. Its k-mesh is 2×2 shifted for structures and 2×2 shifted for energies, which are extrapolated from a Gaussian smearing of 0.2 eV. Each energy had a search for lower electronic states. rev-vdW-DF2's also tested for a magnet, and the other methods have spin only where it found one. Free molecules and solids were relaxed in rev-vdW-DF2 too, in cells and meshes of their own, and each method has one cutoff for them and the slab. Atoms count as bonded within 1.22 times the sum of their covalent radii plus 0.1 Å, and hollows of different stacking aren't told apart. Wavenumbers are with the slab held still, so by the reduced mass the stretch of a bond to one of its atoms is too low, by up to about half where that atom is much the lighter.", "search": "The learned potential PET-MAD relaxed 112 starts, which were made by docking it at random sites. It then tried 96 changes to the lowest. Another learned potential relaxed 144 more starts. DFT relaxed 5 of the proposed structures.", "known_errors": ["Against 9 binding energies of H, O and small molecules on Ru, Rh and Ir, derived from measurements, the mean absolute error was 0.33 eV (29% of the mean size) in rev-vdW-DF2, 0.49 (43%) in r²SCAN+rVV10, 0.33 (29%) in optB88-vdW and 0.29 (25%) in RPBE. In rev-vdW-DF2, all of them were too strong. RPBE's error is mostly that of NH₃ and two alkanes, which it binds too weakly or not at all. In rev-vdW-DF2, 7 differences between them of over 0.2 eV (0.61 on average) were 25% off, and 100% had the right sign. So rev-vdW-DF2 missed our pass mark (0.2 eV and 25%, with differences under 50% off and 85% right in sign). Trends between faces are barely tested. No measured case had a halogen, a precursor or a large ligand, or was on Mo or a compound.", "In all 26 whole reactions that were checked against tabulated enthalpies (of metal halides, carbonyls and RuO₄), all four methods put the way from the gaseous precursor to the film too far uphill, by a mean 1.6 to 1.9 eV a molecule (47% to 57% of the mean size). Their spread doesn't show this error, and how it's shared among the steps is unknown.", "A random 75 early fragments were searched again, about three times as hard and from another seed. In rev-vdW-DF2 that found a state over 0.1 eV lower (3% of a mean formation energy) in 6 of them, by at most 0.8 eV. The larger ones among them had had about 50 to 65 starts on PET-MAD, where later ones have 112."], "formation_energy_eV": {"reaction": "Rh(solid) + 2 CH4(g) + 2 H2O(g) → Rh(CO)2* + 6 H2(g)", "rev-vdW-DF2": 2.24, "r²SCAN+rVV10": 2.63, "optB88-vdW": 2.06, "RPBE": 2.8, "range": "0.74 eV, 30% of their mean size (0.57 eV without RPBE)", "signs": "agree"}, "in_rev-vdW-DF2": {"bonded": "Rh to 4 Rh and 2 Si", "bonds_to_the_slab_Å": {"Rh1–Si(s)": [2.32, 2.52], "Rh1–Rh(s)": [2.77, 2.82, 2.94, 2.96]}, "own_bonds_Å": {"Rh1–C2": 1.89, "C2–O3": 1.15, "Rh1–C4": 1.9, "C4–O5": 1.15}, "bader_charge_e": -0.38, "bader_charges_e": {"Rh1": -0.07, "C2": 0.94, "O3": -1.11, "C4": 0.96, "O5": -1.1}, "work_function_eV": {"clean": 4.84, "with_it": 5.0}, "d_band_centre_of_the_bonded_atoms_when_clean_eV": -2.07, "largest_move_of_a_slab_atom_Å": 0.22, "wavenumbers_cm-1": "42 46 54 77 118 141 166 331 365 422 448 458 474 1975 2005", "poses_and_their_eV_above_it_on_the_structures_mesh": [["Rh to 4 Rh and 2 Si", 0.0], ["Rh to 2 Rh and 2 Si", 0.41]], "structure_Å": "Rh1 0.00 0.00 1.05; C2 1.02 1.19 2.12; O3 1.56 1.90 2.85; C4 -0.75 -1.21 2.30; O5 -1.20 -1.94 3.07; Si(s) 0.11 -0.03 -1.48; Rh(s) 0.24 2.31 -0.75; Rh(s) 0.78 -2.25 -0.72; Rh(s) -1.87 -1.24 -0.58; Rh(s) 2.35 0.36 -0.46; Si(s) -1.79 1.18 0.18"}, "run_times": ["a search for a fragment's poses with the learned potential PET-MAD (101 atoms): 660 s on 16 vCPUs (AMD EPYC).", "relaxations with a learned potential, and not DFT (101 atoms): 35 s on one shared H100.", "rev-vdW-DF2 relaxation of a slab, 6 runs (96 to 101 atoms): 34 to 217 s each on 16 vCPUs (AMD EPYC).", "rev-vdW-DF2 single point on a slab, with a search for lower electronic states, 3 runs (96 to 101 atoms): 30 to 236 s each on 16 vCPUs (AMD EPYC).", "r²SCAN+rVV10 single point on a slab, with a search for lower electronic states, 2 runs (96 to 101 atoms): 138 to 311 s each on 16 vCPUs (AMD EPYC, Intel Xeon).", "optB88-vdW single point on a slab, with a search for lower electronic states, 2 runs (96 to 101 atoms): 26 to 38 s each on 16 vCPUs (AMD EPYC).", "RPBE single point on a slab, with a search for lower electronic states, 2 runs (96 to 101 atoms): 19 to 31 s each on 16 vCPUs (AMD EPYC).", "rev-vdW-DF2 force constants of an adsorbate by finite differences in the DFT code (101 atoms): 939 s on 16 vCPUs (AMD EPYC)."]}